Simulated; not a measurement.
{"formula": "Na2Ti3O7", "space_group": "P2_1/m", "property": "relaxed structure and ground state", "method": {"name": "r²SCAN+D3", "program": "dft", "in_general": "The crystal is relaxed with density functional theory in a plane-wave PAW code, using r²SCAN+D3, with spin. That is r²SCAN, a meta-GGA functional, with the D3(BJ) correction for dispersion forces. DFT starts from a learned potential's guess (PET-MAD or PET-OMat) where that lies near the starting structure, and from the starting structure too where the guess goes far. A few collinear magnetic orders are tried wherever a moment survives, and the relaxation keeps the starting symmetry unless such an order lowers it. All this is at 0 K, for perfectly ordered crystals, without zero-point energy, spin–orbit coupling or a Hubbard U. D3 adds an attraction between pairs of atoms, whose strength goes by their elements and their numbers of neighbours. It is used with Becke–Johnson damping and without its three-body term. D4 has one, but its pair terms differ too, since they depend on charges and have other fitted numbers. In the binding between layers, chains or molecules, that difference outweighed the triples in about half of 38 crystals that we compared. For some elements the pairs' strength can change abruptly with the number of neighbours, which put steps of up to 75 meV per atom in the energies of their measured crystals as we scaled the cells. Such steps turned up with Cr, Mn, Fe, Co, Ni, Ge, Mo, Tc, Ru, Pd, In, Sn, W, Re, Tl and Pb, though seldom with some of them."}, "values": {"volume_Å3_per_atom": 11.9, "density_g_per_cm3": 3.51, "formation_energy_eV_per_atom": -3.04, "band_gap_eV": 3.59, "least_direct_gap_eV": 3.61, "magnetic_order": "none"}, "structure": {"cell": {"a": 8.493, "b": 3.777, "c": 9.093, "beta": 101.81}, "sites": [["Na", "2e", -0.0016, 0.25, 0.1586], ["Na", "2e", 0.1828, 0.25, 0.5851], ["Ti", "2e", 0.5304, 0.25, 0.2803], ["Ti", "2e", 0.6482, 0.25, 0.9857], ["Ti", "2e", 0.7514, 0.25, 0.6771], ["O", "2e", 0.3014, 0.25, 0.3162], ["O", "2e", 0.4143, 0.25, 0.0431], ["O", "2e", 0.5155, 0.25, 0.7536], ["O", "2e", 0.649, 0.25, 0.4637], ["O", "2e", 0.7201, 0.25, 0.1891], ["O", "2e", 0.8279, 0.25, 0.9098], ["O", "2e", 0.947, 0.25, 0.6532]], "relaxed_in": "r²SCAN+D3", "starting_structure": "a measured one from the Crystallography Open Database", "before_relaxation": {"space_group": "P2_1/m", "cell": {"a": 8.571, "b": 3.804, "c": 9.135, "beta": 101.57}, "sites": [["Na", "2e", 0.008, 0.25, 0.154], ["Na", "2e", 0.182, 0.25, 0.595], ["Ti", "2e", 0.5278, 0.25, 0.2806], ["Ti", "2e", 0.642, 0.25, 0.9811], ["Ti", "2e", 0.7467, 0.25, 0.673], ["O", "2e", 0.291, 0.25, 0.313], ["O", "2e", 0.405, 0.25, 0.031], ["O", "2e", 0.497, 0.25, 0.745], ["O", "2e", 0.64, 0.25, 0.473], ["O", "2e", 0.721, 0.25, 0.195], ["O", "2e", 0.814, 0.25, 0.885], ["O", "2e", 0.938, 0.25, 0.645]]}}, "measured": ["Measured at an unlisted temperature: a = 8.571 Å, b = 3.804 Å, c = 9.135 Å and β = 101.57° (Andersson and Wadsley, Acta Crystallographica 14, 1245, 1961; COD 2310331). The relaxed volume is 2.1% smaller. In the measured cell, the relaxed fractional coordinates put every atom within 0.24 Å of its measured place."], "notes_on_the_results": {"notes": ["Relaxed Na₂Ti₃O₇: space group P2_1/m, 24 atoms in the primitive cell, 11.90 Å³ per atom, 3.51 g/cm³", "Neighbours: Na1 has 7 O at 2.42 to 2.68 Å. Na2 has 9 O (3 at 2.21 to 2.46 and 6 at 2.79 to 2.93 Å). Ti1 and Ti2 have 6 O at 1.76 to 2.18 Å [TiO₆ octahedron, uneven bonds, angles 78 to 105°]. Ti3 has 6 O (1 at 1.72 and 5 at 1.94 to 2.25 Å) [TiO₆ octahedron, uneven bonds, angles 76 to 104°]. O1 has 3 Ti (2 at 1.94 and 1 at 2.04 Å) and 2 Na at 2.68 and 2.83 Å. O2 has 4 Ti (2 at 1.96, 1 at 2.16 and 1 at 2.18 Å). O3 has 4 Ti (2 at 1.94, 1 at 2.18 and 1 at 2.25 Å, the nearest two 153° apart). O4 has 2 Ti at 1.76 and 1.96 Å (172° apart) and 2 Na at 2.46 Å. O5 has 2 Ti at 1.83 and 1.96 Å (107° apart) and 3 Na (1 at 2.44 and 2 at 2.79 Å). O6 has 2 Ti at 1.80 and 2.08 Å (106° apart) and 3 Na (1 at 2.42 and 2 at 2.55 Å). O7 has 1 Ti at 1.72 Å and 5 Na (1 at 2.21, 2 at 2.53 and 2 at 2.92 Å). The shortest Na–Ti distance is 3.00 Å, Ti–Ti 3.05 Å and Na–Na 3.45 Å.", "DFT ends in this structure both from the starting structure and from a learned potential's guess.", "Formation energy: −3.040 eV per atom, from bcc Na (space group Im-3m), ω-Ti (space group P6/mmm; r²SCAN+D3 puts this form 22 meV per atom lower than hcp Ti) and O₂ molecules.", "Magnetism: no moments survive from a start with parallel spins.", "Band gap (r²SCAN+D3): 3.59 eV, indirect, from Γ to the zone-boundary point k = (0, 0, 0.5). The least direct gap is 3.61 eV, at Γ. Here k is in the reciprocal axes of the conventional cell."]}, "run_times": {"this_calculation": ["The learned potential PET-MAD, first guess at the structure, which DFT may not use (24 atoms): 17 s on 4 vCPUs (Intel Xeon).", "r²SCAN+D3 single point, 2 runs (24 atoms, 36 k-points, spin-polarised): 30 to 31 s each on 4 vCPUs (AMD EPYC).", "r²SCAN+D3 single point (24 atoms, 150 k-points): 8 s on 16 vCPUs (AMD EPYC).", "r²SCAN+D3 relaxation, 2 runs (24 atoms): 23 s (30 k-points, 9 steps) and 38 s (36 k-points, 8 steps) on 16 vCPUs (AMD EPYC).", "r²SCAN+D3 single point with band energies, 2 runs (24 atoms, 36 k-points): 7 s (bands at 36 k-points) and 9 s (bands at 93 k-points) on 16 vCPUs (AMD EPYC).", "s-dftd3, D3 dispersion energies at several volumes (24 atoms): 1 s on 4 vCPUs (AMD EPYC).", "Together these used 28 vCPU-minutes."]}}